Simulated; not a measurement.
{"formula": "LaCuS2", "space_group": "P2_1/c", "property": "point defect", "of": {"defect": "interstitial S"}, "method": {"name": "r²SCAN supercell at one k-point, searched from several starting structures in PBEsol, corrected for its size, and set against HSE06's band edges", "program": "VASP 6.6.1, with our DFT code for the band edges and the permittivity, and pydefect 0.10.1 for the correction", "known_error": "This sort of defect wasn't checked systematically, but donors' levels deeper than 0.1 eV were 0.4 eV from measured ones on average, and anion vacancies' 0.6 eV; formation energies were 0.5 eV off for Schottky and Frenkel pairs, nearly all in halides, and a like calculation of neutral oxygen vacancies was 0.8 eV off."}, "notes": ["Charges from +2 to −2 were calculated, in a supercell of 48 atoms whose images lie 9.9 Å apart. There, at one mean-value k-point, away from Γ, VASP relaxed 16 defect structures with PBEsol, and then, with r²SCAN, the best at each charge that the defect held. A relaxation stops, often at its first step in the second functional, once it is predicted to gain under 4 meV more in the first or 8 meV in the second, and that gain is counted. One that runs out of steps may have up to 50 meV left. The size correction (after Kumagai and Oba) uses a static permittivity of 16.2 to 20.0 by axis.", "The remaining notes are on the crystal's structure and ground state.", "A real form can lie above another if it is made at high pressure or temperature. DFT can also misrank two forms, as r²SCAN puts rutile above anatase, and hcp Co above bcc.", "r²SCAN puts Cu's and Ag's filled d levels too high, so such a compound's gap is typically 0.6 to 1.1 eV too narrow, and can close."], "caution": "Some of these results are doubtful; see the notes after them.", "structure": {"cell": {"a": 6.618, "b": 7.311, "c": 6.929, "beta": 98.05}, "sites": [["La", "4e", 0.1898, 0.0534, 0.301], ["Cu", "4e", 0.4258, 0.6608, 0.4496], ["S", "4e", 0.092, 0.7261, 0.4984], ["S", "4e", 0.4156, 0.1173, 0.725]], "relaxed_in": "r²SCAN", "starting_structure": "a measured one from the Crystallography Open Database"}, "values": {"host_band_gap_eV": 2.19, "stable_charges": [0, -2], "further_charges_may_be_stable": true, "transition_levels": [{"charges": "0/-2", "above_valence_band_eV": 1.68, "below_conduction_band_eV": 0.51}], "formation_energy_with_fermi_level_at_valence_band_top_eV": {"+2": 1.94, "+1": 1.48, "0": 1.23, "-2": 4.59}, "formation_energy_with_fermi_level_in_mid_gap_eV": 1.23, "growth_for_these_energies": {"favours_the_defect": "most", "chemical_potentials_from_elements_at_0_K_eV": {"S": -0.29}, "in_equilibrium_with": ["solid La₂CuS₄ from the Materials Project", "solid CuS from the Materials Project"]}, "opposite_growth": {"chemical_potentials_from_elements_at_0_K_eV": {"S": -0.97}, "in_equilibrium_with": ["elemental Cu", "solid La₂S₃ from the Materials Project"], "adds_to_formation_energy_eV": 0.68}}, "ground_state": {"method": "r²SCAN", "program": "our DFT code", "energy_above_hull_meV_per_atom": 12, "magnetic_order": "none"}, "notes_on_the_results": {"notes": ["Aligned by the mean electrostatic potential, HSE06's valence-band top lies 0.55 eV below r²SCAN's, and its conduction-band bottom 0.10 eV above r²SCAN's, whose gap is 1.55 eV with the supercell's settings. Unless it is said below, a deep level stays put while those edges move, so its depth changes by that edge's shift.", "The level (0/−2) is where those two charges cross, but the charge −1 may be stable between them, since the search for a trapped hole found only one that has at most a quarter of its orbital on any one atom, and whose depth this method can't give. Such a carrier can still be a small polaron that one atom shares with its neighbours. By r²SCAN or r²SCAN+rVV10, with the self-interaction taken out, most that we examined had over two thirds of their orbital on seven atoms. The charge of 0 may not be stable at all, since the state at a charge of −1 may lie lower. No positive state was found to be stable in the gap (though the crossing (+1/0) lies only 0.26 eV inside the valence band).", "At a charge of −2, it has 2 Cu at 2.24 to 2.26 Å and 3 La at 2.76 to 3.11 Å, and one Cu atom has moved 1.8 Å off its site. At a charge of 0, it has 1 S at 2.07 Å and 2 Cu at 2.26 to 2.32 Å, and one S atom has moved 1.0 Å away from it.", "At a charge of +2 it or the atoms near it can rearrange, but the best such structure that was found misses being stable by 0.72 eV where it comes nearest: it has 2 S at 2.11 to 2.18 Å and 1 Cu at 2.23 Å.", "From its element at 0 K, whatever else that would form, it costs 0.29 eV less.", "Much of the conduction-band bottom lies on La, whose 4f levels r²SCAN misplaces, so the defect's levels are less sure than usual.", "These further numbers aren't settled. A state at a charge of −1 isn't counted, since a carrier might trap itself more deeply. If it is counted, then by r²SCAN's own states, at +2, +1, 0, −1 and −2, the metastable (−1/−2) lies 0.61 eV below the conduction-band bottom. At a charge of −1 the search for a trapped hole found one that is bound by 1.27 eV, but only 20% of it lies on its leading atom. The distortion that traps the hole costs 0.43 eV, so that its light would peak at 0.49 eV.", "At a charge of +1, where it isn't stable, the last carriers may be the band's own, which only so small a cell holds near the defect. Only its likeliest places were calculated, so a lower one may have been missed. Only the nearest neighbours are listed, so longer bonds may be left out.", "The remaining notes are on the crystal's structure and ground state.", "The crystal lies 12 meV per atom above another structure of this formula, one from our own calculations in space group Pnma."]}, "run_times": {"this_property": ["Our DFT code, r²SCAN single point (16 atoms, 36 k-points): 17 s on 4 vCPUs (AMD EPYC).", "Our DFT code, HSE06 single point (16 atoms, 36 k-points): 2.6 min on 16 vCPUs (AMD EPYC).", "Our DFT code, r²SCAN single point with band energies (16 atoms, 60 k-points, bands at 4 k-points): 18 s on 4 vCPUs (AMD EPYC).", "Our DFT code, r²SCAN DFPT Γ-point phonons, permittivity and Born charges with their ground state (16 atoms, 48 k-points, 5×5×5 k-mesh for the density and further k-points of its own for the field's response): 2.1 min on 16 vCPUs (AMD EPYC).", "pydefect, finite-size charge corrections, 19 runs: 2 to 3 s each on 4 vCPUs, summing to 39 s.", "Its runs, timed or not, include those on the perfect crystal, and any on an element, but not those behind its hull of competing phases."]}}